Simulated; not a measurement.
{"formula": "Zr2Se", "space_group": "P6_3/mmc", "property": "Bader charges", "method": {"name": "r²SCAN, with Bader's analysis of the density", "program": "our DFT code", "known_error": "In our tests on over 100 crystals, our DFT code's and VASP's mean charges of an element differed by 0.01 e in the median, and by about 0.3 e at most, in perchlorates, where our DFT code's match a calculation with all the electrons."}, "notes": ["A Bader charge is not an oxidation state: in a salt it's usually smaller, and in an alloy it also counts how the atoms share the space.", "Our own script averages the atoms' charges, and gives any maximum of the density on a bond between two like atoms of a non-metal or metalloid to those atoms.", "Electrons between the atoms, as in an electride, count as an atom's unless the density has a maximum there."], "structure": {"cell": {"a": 3.511, "c": 12.332}, "sites": [["Zr", "4f", "1/3", "2/3", 0.0963], ["Se", "2b", 0, 0, 0.25]], "relaxed_in": "r²SCAN", "starting_structure": "a calculated one from the Alexandria database"}, "values": {"mean_charges_e": {"Zr": 0.65, "Se": -1.3}, "mean_basin_volumes_Å3": {"Zr": 20.9, "Se": 24.1}}, "ground_state": {"method": "r²SCAN", "program": "our DFT code", "energy_above_hull_meV_per_atom": 41, "magnetic_order": "none"}, "notes_on_the_results": {"notes": ["The remaining notes are on the crystal's structure and ground state.", "The crystal lies 41 meV per atom above another structure of this formula, a measured one (COD 2107069) in space group Pnnm."]}, "run_times": {"this_property": ["Our DFT code, r²SCAN single point with Bader charges (6 atoms, 784 k-points): 21 s on 4 vCPUs (AMD EPYC)."]}}